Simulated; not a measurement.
{"formula": "HfPdSn", "space_group": "F-43m", "property": "surface energy and band edges", "of": {"face": "(1 1 0)", "termination": "HfPdSn, with HfPdSn at 2.24 Å beneath it as cut"}, "method": {"name": "r²SCAN on a slab, with HSE06 for the band edges that are marked so", "program": "dft", "known_error": "In our tests on ten faces, ionisation energies were on average 0.4 eV off in HSE06 and 0.8 in r²SCAN, and up to 1.1 and 1.7 too low (MgO), and seven faces' affinities 0.3 and 0.4 eV off on average, and up to 0.9 and 1.2; the surface energy is untested."}, "notes": ["The band edges given are the crystal's own.", "The surface stress is rough: in our test on one face of a metal, it went from 0.8 to 1.9 N/m with the mesh and the thickness.", "The cut breaks 14.1 Hf–Sn (3.16 Å), 7.1 Hf–Pd (2.74 Å) and 7.1 Pd–Sn (2.74 Å) bonds per nm², for the two new faces together.", "The slab is bare and stoichiometric. A learned potential (PET-OMat) chose its cut and starting positions, from which r²SCAN relaxed it, with its middle held. A reconstruction may have been missed.", "The values leave out spin–orbit coupling.", "The remaining notes are on the crystal's structure and ground state.", "In an intermetallic compound, boride, carbide or silicide of a transition metal, the gap in r²SCAN can be too wide as well as too narrow."], "caution": "Some of these results are doubtful; see the notes after them.", "structure": {"cell": {"a": 6.323}, "sites": [["Hf", "4a", 0, 0, 0], ["Pd", "4c", 0.25, 0.25, 0.25], ["Sn", "4b", 0.5, 0.5, 0.5]], "relaxed_in": "r²SCAN", "starting_structure": "a measured one from the Crystallography Open Database", "slab": {"atoms": 30, "thickness_A": 22.4, "surface_cell": {"a": 4.47, "b": 6.32, "gamma": 90.0}}}, "values": {"surface_energy_J_per_m2": 1.87, "ionisation_energy_eV": 4.49, "electron_affinity_eV": 4.01, "ionisation_energy_hse06_eV": 4.51, "electron_affinity_hse06_eV": 3.94, "work_function_eV": 4.14, "gap_at_face_eV": 0.0, "tensile_surface_stress_averaged_over_directions_N_per_m": 1.6, "outer_atoms_move_out_from_slab_middle_A": {"Hf": -0.12, "Pd": -0.1, "Sn": 0.2}}, "ground_state": {"method": "r²SCAN", "program": "dft", "energy_above_hull_meV_per_atom": 0, "magnetic_order": "none"}, "notes_on_the_results": {"notes": ["The face has states of its own at the Fermi level. Moments or a larger reconstruction could open a gap and lower the energy.", "HSE06 was run on a mesh that is coarse for a slab with no gap, so its band edges are less sure."]}, "run_times": {"this_property": ["The learned potential PET-OMat, first guess at the structure, which DFT may not use (3 atoms): 12 s on 4 vCPUs (AMD EPYC).", "The learned potential PET-OMat, screening and relaxations of candidate slabs, 3 runs (at most 128 atoms): from 19 s (1 face) to 84 s (7 faces) on 16 vCPUs (AMD EPYC), summing to 2.2 min.", "r²SCAN single point, 14 runs: from 9 s (3 atoms, 490 k-points) to 72 s (3 atoms, 3,393 k-points) on 4 vCPUs (AMD EPYC), summing to 7.2 min.", "r²SCAN single point, 8 runs (cell with vacuum): from 23 s (30 atoms, 25 k-points) to 1.7 min (30 atoms, 117 k-points) on 16 vCPUs, summing to 6.9 min.", "r²SCAN relaxation in a fixed cell (12 atoms, 25 k-points, cell with vacuum, 5 steps): 20 s on 4 vCPUs (AMD EPYC).", "r²SCAN relaxation in a fixed cell, 9 runs (cell with vacuum): from 12 s (18 atoms, 25 k-points, 5 steps) to 91 s (30 atoms, 54 k-points, 5 steps) on 16 vCPUs (AMD EPYC), summing to 6.0 min.", "r²SCAN single point with band energies, 3 runs (cell with vacuum): from 24 s (18 atoms, 49 k-points, bands at 16 k-points) to 2.1 min (30 atoms, 117 k-points, bands at 26 k-points) on 16 vCPUs (AMD EPYC), summing to 3.5 min.", "r²SCAN single point with band energies, 2 runs (3 atoms, bands at 1 k-point): 5 s (6×6×6 k-mesh) and 5 s (7×7×7 k-mesh) on 4 vCPUs (AMD EPYC).", "HSE06 single point (3 atoms, 6×6×6 k-mesh): 8 s on 16 vCPUs (AMD EPYC).", "HSE06 single point, 4 runs (cell with vacuum): from 73 s (12 atoms, 16 k-points) to 19 min (30 atoms, 9 k-points) on 16 vCPUs, summing to 44 min.", "Together these used 17 vCPU-hours.", "These runs were for 4 cuts of its faces together."]}}